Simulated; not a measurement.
{"formula": "Mg3CoPd2Sn3", "space_group": "P-62m", "property": "plasma frequency and Fermi velocity", "method": {"name": "r²SCAN", "program": "The DFT code and BoltzTraP2 26.3.1", "known_error": "In our tests on 28 metals, its plasma frequencies missed the measured ones by 13% in the median and were mostly too high, most of all in the magnets Fe and FeSn, at 1.7 and 2.6 times the measured."}, "notes": ["BoltzTraP2 interpolated the bands from 756 irreducible k-points. The sums over the Fermi surface are at 300 K, without spin–orbit coupling, averaged over magnetic domains. The plasma frequency is Drude's, unscreened. All electrons are taken to have one mean free path λ, which isn't calculated. Correlations that make electrons heavier are left out.", "These are the figures of the magnetic order that is given, and can change much with that order.", "The remaining notes are on the crystal's structure and ground state.", "r²SCAN puts the magnetic metals Cr, Fe and Co too low in energy beside many of their compounds, so one that has been made can seem unstable, most of all where that element is among its competing phases. r²SCAN puts grey tin, the reference for Sn, about 0.1 eV per atom too far below white tin, the metal (against the real difference in Mehl et al., arXiv:2010.07168). So a metal's formation energy can be about 0.1 eV too high for each Sn atom, as our fit to measured intermetallics also finds, with a wide scatter. That changes its energy above the hull only where elemental Sn is a competing phase.", "r²SCAN can give a metal moments that are too large, or that the real one lacks, and can choose the wrong order."], "caution": "The crystal's structure or ground state is in some doubt; see the notes after the results.", "structure": {"cell": {"a": 7.55, "c": 3.289}, "sites": [["Mg", "3f", 0.3878, 0, 0], ["Co", "1a", 0, 0, 0], ["Pd", "2d", "1/3", "2/3", 0.5], ["Sn", "3g", 0.7291, 0, 0.5]], "relaxed_in": "r²SCAN", "starting_structure": "a calculated one from the Alexandria database"}, "values": {"plasma_frequency_eV": 3.67, "rms_fermi_velocity_1e5_m_per_s": 5.44, "resistivity_times_mean_free_path_1e-16_ohm_m2": 21.1, "lowest_plasma_frequency_eV": 3.43, "highest_plasma_frequency_eV": 4.1, "resistivity_times_mean_free_path_along_best_axis_1e-16_ohm_m2": 17.4, "resistivity_times_mean_free_path_along_worst_axis_1e-16_ohm_m2": 23.6}, "ground_state": {"method": "r²SCAN", "program": "dft", "energy_above_hull_meV_per_atom": 37, "magnetic_order": "antiferromagnetic", "kind_of_order_is_decided_in_this_method": false}, "notes_on_the_results": {"notes": ["The plasma frequency is 3.43 eV in the ab plane and 4.10 along c, with a root mean square of 3.67. On their own k-mesh, these sums have 0.31 states per eV and atom at the Fermi level.", "The resistivity times λ is 23.6 × 10⁻¹⁶ Ω m² in the ab plane and 17.4 along c, with a harmonic mean of 21.1.", "The remaining notes are on the crystal's structure and ground state.", "The magnetic order is undecided, since the lowest states are too close to rank with confidence."]}, "run_times": {"this_property": ["r²SCAN single point with band energies, 8 runs (18 atoms, 360 k-points, spin-polarised): from 81 s (bands at 52 k-points) to 3.9 min (bands at 320 k-points) on 16 vCPUs (AMD EPYC), summing to 24 min.", "BoltzTraP2, band interpolation and Boltzmann transport, 4 runs (18 atoms): from 6 s (18 bands, 52 irreducible k-points) to 12 s (20 bands, 756 irreducible k-points) on 4 vCPUs (AMD EPYC), summing to 32 s.", "Together these used 6.4 vCPU-hours."]}}